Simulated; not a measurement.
{"formula": "Cu3Zn", "space_group": "Imm2", "property": "relaxed structure and formation energy", "method": {"name": "r²SCAN", "program": "dft", "known_error": "On alloys and other crystals with few anions or none in our tests, it missed measured formation enthalpies by 0.05 eV per atom and volumes by 1.5% on average. Its competing phases and elements may have used any of our builds. Put on one zero, their energies agreed within 0.13 meV per atom in nine of ten, but about one magnetic run in fifty ended in another state."}, "notes": ["A learned potential took the relaxation's first steps, and DFT finished it. No distortion of lower symmetry was looked for, except any that an order of spins or orbitals brings, so the crystal may be unstable against one.", "The hull is built from a list of measured and predicted phases of these elements, in the same method. Most of those were relaxed by a learned potential and then loosely by DFT, which in a few left the potential's cell as it was.", "In our tests the cohesive energies of 22 transition metals missed by 0.4 eV per atom on average, and a compound carries its elements' errors in proportion.", "The states at the Fermi level are averaged over about 0.1 eV.", "A label such as Cu1 counts that element's sites, in the structure's order.", "The formation energy is relative to fcc Cu and hcp Zn."], "structure": {"cell": {"a": 2.587, "b": 8.368, "c": 4.4}, "sites": [["Cu", "2a", 0, 0, 0], ["Cu", "4d", 0, 0.2507, 0.3391], ["Zn", "2b", 0, 0.5, 0.9983]], "relaxed_in": "r²SCAN", "before_relaxation": {"source": "a calculated one from the Alexandria database", "space_group": "Imm2", "cell": {"a": 2.62, "b": 8.496, "c": 4.473}, "sites": [["Cu", "2a", 0, 0, 0], ["Cu", "4d", 0, 0.251, 0.3365], ["Zn", "2b", 0, 0.5, 0.9982]]}}, "values": {"formation_energy_eV_per_atom": -0.061, "energy_above_hull_meV_per_atom": 15, "cohesive_energy_eV_per_atom": 3.35, "band_gap_eV": 0.0, "states_at_fermi_level_per_eV_per_atom": 0.26, "unenhanced_sommerfeld_coefficient_mJ_per_K2_per_mol_of_atoms": 0.6, "density_g_per_cm3": 8.93, "volume_Å3_per_atom": 11.91, "magnetic_order": "none", "dimensions_of_bonding": 3, "is_polar": true, "nearest_neighbours_Å": {"Cu–Cu": 2.55, "Cu–Zn": 2.55}, "neighbours": {"Cu1": "4 Zn (2 at 2.55 and 2 at 2.56 Å) and 8 Cu (4 at 2.55, 2 at 2.57 and 2 at 2.59 Å) [anticuboctahedron]", "Cu2": "9 Cu (6 at 2.55, 1 at 2.57 and 2 at 2.59 Å) and 3 Zn (2 at 2.56 and 1 at 2.57 Å) [anticuboctahedron]", "Zn": "10 Cu (2 at 2.55, 6 at 2.56 and 2 at 2.57 Å) and 2 Zn at 2.59 Å [anticuboctahedron]"}, "lowest_mixture_of_other_formulas": [{"formula": "Cu8Zn3", "space_group": "C2/m", "share_of_atoms": 0.733, "formation_energy_eV_per_atom": -0.076, "structure_is_from": "Alexandria"}, {"formula": "Cu13Zn3", "space_group": "P-6m2", "share_of_atoms": 0.267, "formation_energy_eV_per_atom": -0.055, "structure_is_from": "Alexandria"}], "energy_above_that_mixture_meV_per_atom": 9}, "measured": ["Measured on Cu3Zn (phase not stated): formation enthalpy -30.1 kJ/mol (298 K)."], "notes_on_the_results": {"notes": ["The crystal lies 15 meV per atom above another structure of this formula, one built by analogy with a form of Au₃Zn, in space group I4/mmm. That structure has a formation energy of −0.076 eV per atom and 11.9 Å³ per atom, and is listed with 8 atoms in its primitive cell. On its own mesh of k-points, that structure's gap is zero in r²SCAN.", "No lower state came from starting with parallel spins."]}, "run_times": {"relaxation_and_ground_state": ["The learned potential PET-MAD, first guess at the structure, which DFT may not use (4 atoms): 14 s on 4 vCPUs (AMD EPYC).", "r²SCAN single point, 4 runs (4 atoms): from 8 s (192 k-points, spin-polarised) to 12 s (648 k-points, spin-polarised, light settings) on 4 vCPUs (Intel Xeon), summing to 40 s.", "r²SCAN relaxation (4 atoms, 960 k-points, 5 steps): 21 s on 4 vCPUs (Intel Xeon).", "r²SCAN relaxation (4 atoms, 5,184 k-points, 7 steps): 33 s on 16 vCPUs (Intel Xeon).", "r²SCAN single point with band energies (4 atoms, 960 k-points, bands at 645 k-points): 34 s on 4 vCPUs (Intel Xeon).", "Together these used 16 vCPU-minutes."]}}